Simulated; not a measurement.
{"series": "Cl atoms in place of O in amorphous In–Ga–Zn oxides with Ga:Zn = 2:1", "what_changes": "In's share of the cations, and the rate of cooling where the members' names differ in it", "about": "These values are gathered from the members' own records, and the series may have further members that aren't given here. A pair of members is compared in the methods that have both. The methods disagree on it if two put it in opposite orders, each by more than any stated margin, and it's otherwise too close to tell if one is within that margin. Signs are counted likewise. A percentage is null where the mean size is within the margin. Agreement between methods doesn't show that they're right.", "quantities": [{"quantity": "the mean over sites of the barrier of the lowest hop found at charge +1 (Cl moves to another place), in eV", "methods_and_checks": ["Plane-wave PAW DFT in our DFT code, in periodic amorphous cells of about 72 metal atoms that a learned potential quenched and r²SCAN relaxed. r²SCAN found the structures, and the hybrids are single points there. DD-PBE0 has 1/ε∞ of exact exchange, and HISS is a double range-separated hybrid. Each site is an O that was chosen at random, apart from its cell's others. \"HSE06, relaxed\" is no single point, but has each structure converged again in HSE06. At each charge DFT relaxed starting structures about the site. Where a first round of those gave a form of the wanted sort, with an even number of electrons, a learned potential proposed more. The lowest form of that sort was taken, which needn't be the lowest in the cell. Where hops were searched, it then settled, step by step, into any lower minimum that it reaches with its charge kept, either over less than 0.2 eV or, if that minimum is no hop away, by a way no higher than its lowest hop. The film wasn't annealed about it. At +1 it's the ion Cl⁻ at the chosen O's site, or within 2.5 Å of it. At −1, r²SCAN searched for a form that traps two further electrons on metals, of which one lies within 4.2 Å of that site or of the ion. Where there is none, or the level (+1/−1) lies over the conduction edge, it's a shallow donor as far as this search shows, and any such trap is at most metastable. Its starts had the ion at or beside its site, so that form and level are for an ion that has had no time to diffuse away. Parting into a neutral vacancy and a distant ion is often lower, and is estimated apart, where both were calculated. That adds the vacancy's formation energy to that of the added ion that is its cell's lowest in r²SCAN, with no interaction or barrier. Charge 0 wasn't searched, since all three traps of one electron that we tested gave it to the band in a larger cell. A hop moves the defect by over 1.5 Å, or changes which anions are bonded to each other. It keeps its charge all the way, and in r²SCAN has a barrier back of at least 0.15 eV. Ways on which the charge leaves for a band weren't aimed at, and don't count. A move of under 2.5 Å counts only if the ion both loses a metal and gains one. Changing places with an O was hardly searched. A hop may only cross the void that it's in, and leaving that can take several times as much, so the lowest doesn't show how mobile it is. Its hops were aimed at places between the film's atoms. Most leave its own site vacant, though an O may move in. Those by way of a second vacancy, which may be far lower, weren't searched. A hop's barrier is r²SCAN's highest saddle over the start, with no zero-point energy or correction for images. Where it has several, those within 0.1 eV of that one were tested too, and some lower ones, as where its prefactor is large. Its rate adds the waiting time over any of them that lengthens the wait by a quarter or more in some method. An untested one may still be the slowest. A rate is along that one way, and counts no time in any minimum but the start. A hop's end may fall further. A single hop may be undone, so these aren't the activation energies of diffusion. A hop is a site's lowest of its sort in r²SCAN, even where the defect would sooner ionise. A site has no value where none of that sort was converged, and may have none where its search suggests a lower one, so those that have one needn't be typical. Nor has it one in a method in which the hop is shallow, with a filled level at its start or a counted saddle over the conduction edge or within 0.3 eV of it. Of a site's hops that end with the same sort of bonds among anions, only the lowest counts, and none does where a lower way was left unjoined. Two sites that lead to one form and hop count once. The methods share their sites, so they can agree on a difference that is only the sites' scatter. At 14 sites of seven such defects in two compositions, r²SCAN's search was repeated with about twice the starts and paths. Two, of F and Cl in an O's place, found lower starts and hadn't ended. Of the others' 14 lowest barriers, eight stayed within 0.05 eV, and six fell, by 3 to 23%, so a lower hop is often missed. Converged again in cells four times as large, in r²SCAN at the lower cutoff, 13 barriers moved by 0.06 eV (root mean square; 4% of their mean), and one of them by about 20%. Another, which moves 26 atoms, didn't converge there. At the same structures, 94 r²SCAN barriers, none of them O₂'s, differed in VASP by 0.05 eV (root mean square; 4% of their mean), and the oxide ion's by 9%. Against the RPA at the same structures, 131 barriers of F, Cl, N₂ and the oxide ion differed by 8% in r²SCAN, 4% in HSE06, 5% in DD-PBE0 and 14% in HISS (root mean squares, over their mean of 1.3 eV). These defects' prefactors weren't tested, and nor was the harmonic approximation. We know of no measured barrier or rate that is surely this defect's, so these values are unchecked."], "members": [{"member": "In:Ga:Zn = 0:2:1, cooled at 10 K/ps", "note": "Over 8 of 8 sites, with a standard error of about 0.31.", "r²SCAN": 1.68, "HSE06": 1.75, "DD-PBE0": 1.82, "HISS": 1.97, "HSE06, relaxed": 1.75}, {"member": "In:Ga:Zn = 1:2:1, cooled at 10 K/ps", "note": "Over 8 of 8 sites, with a standard error of about 0.13.", "r²SCAN": 2.01, "HSE06": 2.05, "DD-PBE0": 2.06, "HISS": 2.14, "HSE06, relaxed": 2.05}, {"member": "In:Ga:Zn = 2:2:1, cooled at 10 K/ps", "note": "Over 6 of 8 sites, with a standard error of about 0.24. Those that have it needn't be typical.", "r²SCAN": 1.3, "HSE06": 1.34, "DD-PBE0": 1.35, "HISS": 1.42, "HSE06, relaxed": 1.32}, {"member": "In:Ga:Zn = 3:2:1, cooled at 10 K/ps", "note": "Over 7 of 8 sites, with a standard error of about 0.42.", "r²SCAN": 1.62, "HSE06": 1.66, "DD-PBE0": 1.67, "HISS": 1.82, "HSE06, relaxed": 1.65}], "agreement": {"margin": 0.6, "all methods": {"on_each_member's_sign": {"agree": 4, "disagree": 0}, "on_each_pair's_order": {"agree": 1, "disagree": 0, "too_close_to_tell": 5}}, "HSE06 against r²SCAN": {"on_each_member's_sign": {"agree": 4, "disagree": 0}, "on_each_pair's_order": {"agree": 1, "disagree": 0, "too_close_to_tell": 5}, "mean_difference": 0.0475, "mean_absolute_difference_as_percent_of_the_mean_size": 2.9, "mean_absolute_difference_in_changes_between_members_as_percent_of_their_mean_size": null}, "DD-PBE0 against r²SCAN": {"on_each_member's_sign": {"agree": 4, "disagree": 0}, "on_each_pair's_order": {"agree": 1, "disagree": 0, "too_close_to_tell": 5}, "mean_difference": 0.0725, "mean_absolute_difference_as_percent_of_the_mean_size": 4.4, "mean_absolute_difference_in_changes_between_members_as_percent_of_their_mean_size": null}, "HISS against r²SCAN": {"on_each_member's_sign": {"agree": 4, "disagree": 0}, "on_each_pair's_order": {"agree": 1, "disagree": 0, "too_close_to_tell": 5}, "mean_difference": 0.185, "mean_absolute_difference_as_percent_of_the_mean_size": 11.2, "mean_absolute_difference_in_changes_between_members_as_percent_of_their_mean_size": null}, "HSE06, relaxed against r²SCAN": {"on_each_member's_sign": {"agree": 4, "disagree": 0}, "on_each_pair's_order": {"agree": 1, "disagree": 0, "too_close_to_tell": 5}, "mean_difference": 0.04, "mean_absolute_difference_as_percent_of_the_mean_size": 2.4, "mean_absolute_difference_in_changes_between_members_as_percent_of_their_mean_size": null}}}, {"quantity": "the mean over sites of log10 of the rate per second of the lowest hop found at charge +1 (Cl moves to another place), at 400 °C", "methods_and_checks": ["Plane-wave PAW DFT in our DFT code, in periodic amorphous cells of about 72 metal atoms that a learned potential quenched and r²SCAN relaxed. r²SCAN found the structures, and the hybrids are single points there. DD-PBE0 has 1/ε∞ of exact exchange, and HISS is a double range-separated hybrid. Each site is an O that was chosen at random, apart from its cell's others. \"HSE06, relaxed\" is no single point, but has each structure converged again in HSE06. At each charge DFT relaxed starting structures about the site. Where a first round of those gave a form of the wanted sort, with an even number of electrons, a learned potential proposed more. The lowest form of that sort was taken, which needn't be the lowest in the cell. Where hops were searched, it then settled, step by step, into any lower minimum that it reaches with its charge kept, either over less than 0.2 eV or, if that minimum is no hop away, by a way no higher than its lowest hop. The film wasn't annealed about it. At +1 it's the ion Cl⁻ at the chosen O's site, or within 2.5 Å of it. At −1, r²SCAN searched for a form that traps two further electrons on metals, of which one lies within 4.2 Å of that site or of the ion. Where there is none, or the level (+1/−1) lies over the conduction edge, it's a shallow donor as far as this search shows, and any such trap is at most metastable. Its starts had the ion at or beside its site, so that form and level are for an ion that has had no time to diffuse away. Parting into a neutral vacancy and a distant ion is often lower, and is estimated apart, where both were calculated. That adds the vacancy's formation energy to that of the added ion that is its cell's lowest in r²SCAN, with no interaction or barrier. Charge 0 wasn't searched, since all three traps of one electron that we tested gave it to the band in a larger cell. A hop moves the defect by over 1.5 Å, or changes which anions are bonded to each other. It keeps its charge all the way, and in r²SCAN has a barrier back of at least 0.15 eV. Ways on which the charge leaves for a band weren't aimed at, and don't count. A move of under 2.5 Å counts only if the ion both loses a metal and gains one. Changing places with an O was hardly searched. A hop may only cross the void that it's in, and leaving that can take several times as much, so the lowest doesn't show how mobile it is. Its hops were aimed at places between the film's atoms. Most leave its own site vacant, though an O may move in. Those by way of a second vacancy, which may be far lower, weren't searched. A hop's barrier is r²SCAN's highest saddle over the start, with no zero-point energy or correction for images. Where it has several, those within 0.1 eV of that one were tested too, and some lower ones, as where its prefactor is large. Its rate adds the waiting time over any of them that lengthens the wait by a quarter or more in some method. An untested one may still be the slowest. A rate is along that one way, and counts no time in any minimum but the start. A hop's end may fall further. A single hop may be undone, so these aren't the activation energies of diffusion. A hop is a site's lowest of its sort in r²SCAN, even where the defect would sooner ionise. A site has no value where none of that sort was converged, and may have none where its search suggests a lower one, so those that have one needn't be typical. Nor has it one in a method in which the hop is shallow, with a filled level at its start or a counted saddle over the conduction edge or within 0.3 eV of it. Of a site's hops that end with the same sort of bonds among anions, only the lowest counts, and none does where a lower way was left unjoined. Rates are from harmonic transition-state theory with quantum modes and no thermal expansion, times Skodje and Truhlar's tunnelling factor for a parabolic barrier. A prefactor is one saddle's rate divided by exp(−barrier/kT), so it includes the zero-point energy, which the barrier leaves out. Every method's rate has r²SCAN's prefactor, in which any other mode within 15 cm⁻¹ of zero counts as 15. Two sites that lead to one form and hop count once. The methods share their sites, so they can agree on a difference that is only the sites' scatter. At 14 sites of seven such defects in two compositions, r²SCAN's search was repeated with about twice the starts and paths. Two, of F and Cl in an O's place, found lower starts and hadn't ended. Of the others' 14 lowest barriers, eight stayed within 0.05 eV, and six fell, by 3 to 23%, so a lower hop is often missed. Converged again in cells four times as large, in r²SCAN at the lower cutoff, 13 barriers moved by 0.06 eV (root mean square; 4% of their mean), and one of them by about 20%. Another, which moves 26 atoms, didn't converge there. At the same structures, 94 r²SCAN barriers, none of them O₂'s, differed in VASP by 0.05 eV (root mean square; 4% of their mean), and the oxide ion's by 9%. Against the RPA at the same structures, 131 barriers of F, Cl, N₂ and the oxide ion differed by 8% in r²SCAN, 4% in HSE06, 5% in DD-PBE0 and 14% in HISS (root mean squares, over their mean of 1.3 eV). These defects' prefactors weren't tested, and nor was the harmonic approximation. We know of no measured barrier or rate that is surely this defect's, so these values are unchecked."], "members": [{"member": "In:Ga:Zn = 0:2:1, cooled at 10 K/ps", "note": "Over 8 of 8 sites, with a standard error of about 2.45.", "r²SCAN": 0.8, "HSE06": 0.2, "DD-PBE0": -0.3, "HISS": -1.4, "HSE06, relaxed": 0.2}, {"member": "In:Ga:Zn = 1:2:1, cooled at 10 K/ps", "note": "Over 8 of 8 sites, with a standard error of about 0.98.", "r²SCAN": -2.5, "HSE06": -2.8, "DD-PBE0": -2.9, "HISS": -3.4, "HSE06, relaxed": -2.8}, {"member": "In:Ga:Zn = 2:2:1, cooled at 10 K/ps", "note": "Over 6 of 8 sites, with a standard error of about 1.82. Those that have it needn't be typical.", "r²SCAN": 3.6, "HSE06": 3.3, "DD-PBE0": 3.2, "HISS": 2.7, "HSE06, relaxed": 3.4}, {"member": "In:Ga:Zn = 3:2:1, cooled at 10 K/ps", "note": "Over 7 of 8 sites, with a standard error of about 2.94.", "r²SCAN": 1.0, "HSE06": 0.8, "DD-PBE0": 0.6, "HISS": -0.5, "HSE06, relaxed": 0.8}], "agreement": {"margin": 4.16, "all methods": {"on_each_member's_sign": {"agree": 0, "disagree": 0, "too_close_to_tell": 4}, "on_each_pair's_order": {"agree": 1, "disagree": 0, "too_close_to_tell": 5}}, "HSE06 against r²SCAN": {"on_each_member's_sign": {"agree": 0, "disagree": 0, "too_close_to_tell": 4}, "on_each_pair's_order": {"agree": 1, "disagree": 0, "too_close_to_tell": 5}, "mean_difference": -0.35, "mean_absolute_difference_as_percent_of_the_mean_size": null, "mean_absolute_difference_in_changes_between_members_as_percent_of_their_mean_size": null}, "DD-PBE0 against r²SCAN": {"on_each_member's_sign": {"agree": 0, "disagree": 0, "too_close_to_tell": 4}, "on_each_pair's_order": {"agree": 1, "disagree": 0, "too_close_to_tell": 5}, "mean_difference": -0.575, "mean_absolute_difference_as_percent_of_the_mean_size": null, "mean_absolute_difference_in_changes_between_members_as_percent_of_their_mean_size": null}, "HISS against r²SCAN": {"on_each_member's_sign": {"agree": 0, "disagree": 0, "too_close_to_tell": 4}, "on_each_pair's_order": {"agree": 1, "disagree": 0, "too_close_to_tell": 5}, "mean_difference": -1.38, "mean_absolute_difference_as_percent_of_the_mean_size": null, "mean_absolute_difference_in_changes_between_members_as_percent_of_their_mean_size": null}, "HSE06, relaxed against r²SCAN": {"on_each_member's_sign": {"agree": 0, "disagree": 0, "too_close_to_tell": 4}, "on_each_pair's_order": {"agree": 1, "disagree": 0, "too_close_to_tell": 5}, "mean_difference": -0.325, "mean_absolute_difference_as_percent_of_the_mean_size": null, "mean_absolute_difference_in_changes_between_members_as_percent_of_their_mean_size": null}}}, {"quantity": "the mean over sites of the level (+1/−1) from the conduction edge, in eV", "methods_and_checks": ["Plane-wave PAW DFT in our DFT code, in periodic amorphous cells of about 72 metal atoms that a learned potential quenched and r²SCAN relaxed. r²SCAN found the structures, and the hybrids are single points there. DD-PBE0 has 1/ε∞ of exact exchange, and HISS is a double range-separated hybrid. Each site is an O that was chosen at random, apart from its cell's others. \"HSE06, relaxed\" is no single point, but has each structure converged again in HSE06. At each charge DFT relaxed starting structures about the site. Where a first round of those gave a form of the wanted sort, with an even number of electrons, a learned potential proposed more. The lowest form of that sort was taken, which needn't be the lowest in the cell. Where hops were searched, it then settled, step by step, into any lower minimum that it reaches with its charge kept, either over less than 0.2 eV or, if that minimum is no hop away, by a way no higher than its lowest hop. The film wasn't annealed about it. At +1 it's the ion Cl⁻ at the chosen O's site, or within 2.5 Å of it. At −1, r²SCAN searched for a form that traps two further electrons on metals, of which one lies within 4.2 Å of that site or of the ion. Where there is none, or the level (+1/−1) lies over the conduction edge, it's a shallow donor as far as this search shows, and any such trap is at most metastable. Its starts had the ion at or beside its site, so that form and level are for an ion that has had no time to diffuse away. Parting into a neutral vacancy and a distant ion is often lower, and is estimated apart, where both were calculated. That adds the vacancy's formation energy to that of the added ion that is its cell's lowest in r²SCAN, with no interaction or barrier. Charge 0 wasn't searched, since all three traps of one electron that we tested gave it to the band in a larger cell. A formation energy has the Fermi level at the same method's conduction edge, counts Cl from ½Cl₂ and O from ½O₂ at rest, and has Kumagai and Oba's correction for a charge's images. A level (q/q′) is the Fermi level at which those charges' lowest forms tie. Unless they say otherwise, levels are counted from the same method's conduction edge in the perfect cell, with its atoms at rest, so a positive one is in the band. The valence edge is that cell's highest filled level, and a level under it means that the holes would rather be in the band. Two charges' forms may lie at different places, and what is calculated from both then includes the energy of that move. A site that has no such form, as one that traps nothing, has no value. Two sites that lead to one form count once. The methods share their sites, so they can agree on a difference that is only the sites' scatter. At 30 sites of ten such defects in three compositions, r²SCAN's search was repeated with up to twice the starts and other random shakes. Of their 55 forms, 51 kept their energy within 0.05 eV. The other four differed by 0.3 to 0.5 eV (20 to 35% of r²SCAN's mean gap), two each way, so a search can miss a lower form. The two that fell were among the five traps beside F or Cl, so the level (+1/−1) may well be too high, there by 0.15 eV. In cells four times as large, relaxed again in r²SCAN at the lower cutoff and with no new search, 55 formation energies moved by 0.13 eV, and 39 levels by 0.12 (root mean squares; both about 9% of that gap). Those of charged added O, of two holes and of two trapped electrons moved by up to 0.5. At the same structures, 16 r²SCAN levels differed in VASP by 0.04 eV, and 47 formation energies by 0.08 (root mean squares; 3 and 6% of that gap). At 15 sites this defect's formation energy at +1 was higher there, by 0.13 eV (9%) on average, for a reason that we haven't traced. From each method's conduction edge, 27 two-electron levels of added O, and of N, F or Cl in an O's place, lay on average 0.60 eV higher in r²SCAN than in the RPA with G₀W₀'s edge, and 0.42 higher in HSE06 (20 and 14% of G₀W₀'s gap). DD-PBE0's and HISS's differed from the RPA's by 2 and 4% of it (root mean squares). No energy or level of this defect in an amorphous film was compared with a measurement, so those and their trends with composition are unchecked. In crystals, the enthalpies of making ZnCl₂, GaCl₃ and InCl₃ from their metals' oxides and Cl₂, with O₂ given off, were compared with measured ones, at 298 K and with r²SCAN's harmonic modes. HSE06's were 0.06 eV off for each Cl (a root mean square; 25% of these small enthalpies), within our bar of 0.2 eV, r²SCAN's 28%, DD-PBE0's 24% and HISS's 9%. HSE06's changes between metals were off by 12% of the measured changes, within our bar of 50%. None has dispersion, which would lower these open crystals, so errors may cancel there. HSE06's gap of amorphous InGaZnO₄ is 21% under measured ones, and DD-PBE0's and HISS's are 8 to 9% over."], "members": [{"member": "In:Ga:Zn = 0:2:1, cooled at 10 K/ps", "note": "Over 7 of 8 sites, with a standard error of about 0.14. At 1 of the 7 the trap is shallow in r²SCAN, and a larger cell may not hold it. Hops were searched at 8 sites, which lets a form settle lower.", "r²SCAN": 0.38, "HSE06": 0.13, "DD-PBE0": -0.38, "HISS": -0.14, "HSE06, relaxed": 0.11}, {"member": "In:Ga:Zn = 1:2:1, cooled at 10 K/ps", "note": "Over 7 of 8 sites, with a standard error of about 0.13. At 5 of the 7 the trap is shallow in r²SCAN, and a larger cell may not hold it. Hops were searched at 6 sites, which lets a form settle lower.", "r²SCAN": 0.78, "HSE06": 0.59, "DD-PBE0": 0.18, "HISS": 0.37, "HSE06, relaxed": 0.56}, {"member": "In:Ga:Zn = 2:2:1, cooled at 10 K/ps", "note": "Over 8 of 8 sites, with a standard error of about 0.08. At 5 of the 8 the trap is shallow in r²SCAN, and a larger cell may not hold it. Hops were searched at 8 sites, which lets a form settle lower.", "r²SCAN": 0.91, "HSE06": 0.71, "DD-PBE0": 0.31, "HISS": 0.4, "HSE06, relaxed": 0.66}, {"member": "In:Ga:Zn = 3:2:1, cooled at 10 K/ps", "note": "Over 8 of 8 sites, with a standard error of about 0.10. At 5 of the 8 the trap is shallow in r²SCAN, and a larger cell may not hold it. Hops were searched at 8 sites, which lets a form settle lower.", "r²SCAN": 1.16, "HSE06": 1.0, "DD-PBE0": 0.65, "HISS": 0.75, "HSE06, relaxed": 0.95}], "agreement": {"margin": 0.2, "all methods": {"on_each_member's_sign": {"agree": 2, "disagree": 1, "too_close_to_tell": 1}, "on_each_pair's_order": {"agree": 5, "disagree": 0, "too_close_to_tell": 1}}, "HSE06 against r²SCAN": {"on_each_member's_sign": {"agree": 3, "disagree": 0, "too_close_to_tell": 1}, "on_each_pair's_order": {"agree": 5, "disagree": 0, "too_close_to_tell": 1}, "mean_difference": -0.2, "mean_absolute_difference_as_percent_of_the_mean_size": 24.8, "mean_absolute_difference_in_changes_between_members_as_percent_of_their_mean_size": 11.3}, "DD-PBE0 against r²SCAN": {"on_each_member's_sign": {"agree": 2, "disagree": 1, "too_close_to_tell": 1}, "on_each_pair's_order": {"agree": 5, "disagree": 0, "too_close_to_tell": 1}, "mean_difference": -0.618, "mean_absolute_difference_as_percent_of_the_mean_size": 76.5, "mean_absolute_difference_in_changes_between_members_as_percent_of_their_mean_size": 30.4}, "HISS against r²SCAN": {"on_each_member's_sign": {"agree": 3, "disagree": 0, "too_close_to_tell": 1}, "on_each_pair's_order": {"agree": 5, "disagree": 0, "too_close_to_tell": 1}, "mean_difference": -0.463, "mean_absolute_difference_as_percent_of_the_mean_size": 57.3, "mean_absolute_difference_in_changes_between_members_as_percent_of_their_mean_size": 17.4}, "HSE06, relaxed against r²SCAN": {"on_each_member's_sign": {"agree": 3, "disagree": 0, "too_close_to_tell": 1}, "on_each_pair's_order": {"agree": 5, "disagree": 0, "too_close_to_tell": 1}, "mean_difference": -0.237, "mean_absolute_difference_as_percent_of_the_mean_size": 29.4, "mean_absolute_difference_in_changes_between_members_as_percent_of_their_mean_size": 8.5}}}, {"quantity": "the mean over sites of the formation energy at charge +1, in eV", "methods_and_checks": ["Plane-wave PAW DFT in our DFT code, in periodic amorphous cells of about 72 metal atoms that a learned potential quenched and r²SCAN relaxed. r²SCAN found the structures, and the hybrids are single points there. DD-PBE0 has 1/ε∞ of exact exchange, and HISS is a double range-separated hybrid. Each site is an O that was chosen at random, apart from its cell's others. \"HSE06, relaxed\" is no single point, but has each structure converged again in HSE06. At each charge DFT relaxed starting structures about the site. Where a first round of those gave a form of the wanted sort, with an even number of electrons, a learned potential proposed more. The lowest form of that sort was taken, which needn't be the lowest in the cell. Where hops were searched, it then settled, step by step, into any lower minimum that it reaches with its charge kept, either over less than 0.2 eV or, if that minimum is no hop away, by a way no higher than its lowest hop. The film wasn't annealed about it. At +1 it's the ion Cl⁻ at the chosen O's site, or within 2.5 Å of it. At −1, r²SCAN searched for a form that traps two further electrons on metals, of which one lies within 4.2 Å of that site or of the ion. Where there is none, or the level (+1/−1) lies over the conduction edge, it's a shallow donor as far as this search shows, and any such trap is at most metastable. Its starts had the ion at or beside its site, so that form and level are for an ion that has had no time to diffuse away. Parting into a neutral vacancy and a distant ion is often lower, and is estimated apart, where both were calculated. That adds the vacancy's formation energy to that of the added ion that is its cell's lowest in r²SCAN, with no interaction or barrier. Charge 0 wasn't searched, since all three traps of one electron that we tested gave it to the band in a larger cell. A formation energy has the Fermi level at the same method's conduction edge, counts Cl from ½Cl₂ and O from ½O₂ at rest, and has Kumagai and Oba's correction for a charge's images. A level (q/q′) is the Fermi level at which those charges' lowest forms tie. Unless they say otherwise, levels are counted from the same method's conduction edge in the perfect cell, with its atoms at rest, so a positive one is in the band. The valence edge is that cell's highest filled level, and a level under it means that the holes would rather be in the band. Two charges' forms may lie at different places, and what is calculated from both then includes the energy of that move. A site that has no such form, as one that traps nothing, has no value. Two sites that lead to one form count once. The methods share their sites, so they can agree on a difference that is only the sites' scatter. At 30 sites of ten such defects in three compositions, r²SCAN's search was repeated with up to twice the starts and other random shakes. Of their 55 forms, 51 kept their energy within 0.05 eV. The other four differed by 0.3 to 0.5 eV (20 to 35% of r²SCAN's mean gap), two each way, so a search can miss a lower form. The two that fell were among the five traps beside F or Cl, so the level (+1/−1) may well be too high, there by 0.15 eV. In cells four times as large, relaxed again in r²SCAN at the lower cutoff and with no new search, 55 formation energies moved by 0.13 eV, and 39 levels by 0.12 (root mean squares; both about 9% of that gap). Those of charged added O, of two holes and of two trapped electrons moved by up to 0.5. At the same structures, 16 r²SCAN levels differed in VASP by 0.04 eV, and 47 formation energies by 0.08 (root mean squares; 3 and 6% of that gap). At 15 sites this defect's formation energy at +1 was higher there, by 0.13 eV (9%) on average, for a reason that we haven't traced. From each method's conduction edge, 27 two-electron levels of added O, and of N, F or Cl in an O's place, lay on average 0.60 eV higher in r²SCAN than in the RPA with G₀W₀'s edge, and 0.42 higher in HSE06 (20 and 14% of G₀W₀'s gap). DD-PBE0's and HISS's differed from the RPA's by 2 and 4% of it (root mean squares). No energy or level of this defect in an amorphous film was compared with a measurement, so those and their trends with composition are unchecked. In crystals, the enthalpies of making ZnCl₂, GaCl₃ and InCl₃ from their metals' oxides and Cl₂, with O₂ given off, were compared with measured ones, at 298 K and with r²SCAN's harmonic modes. HSE06's were 0.06 eV off for each Cl (a root mean square; 25% of these small enthalpies), within our bar of 0.2 eV, r²SCAN's 28%, DD-PBE0's 24% and HISS's 9%. HSE06's changes between metals were off by 12% of the measured changes, within our bar of 50%. None has dispersion, which would lower these open crystals, so errors may cancel there. HSE06's gap of amorphous InGaZnO₄ is 21% under measured ones, and DD-PBE0's and HISS's are 8 to 9% over."], "members": [{"member": "In:Ga:Zn = 0:2:1, cooled at 10 K/ps", "note": "Over 8 of 8 sites, with a standard error of about 0.20. Hops were searched at 8 sites, which lets a form settle lower.", "r²SCAN": 2.17, "HSE06": 2.58, "DD-PBE0": 3.11, "HISS": 3.04, "HSE06, relaxed": 2.61}, {"member": "In:Ga:Zn = 1:2:1, cooled at 10 K/ps", "note": "Over 8 of 8 sites, with a standard error of about 0.19. Hops were searched at 6 sites, which lets a form settle lower.", "r²SCAN": 1.33, "HSE06": 1.63, "DD-PBE0": 2.04, "HISS": 2.0, "HSE06, relaxed": 1.66}, {"member": "In:Ga:Zn = 2:2:1, cooled at 10 K/ps", "note": "Over 8 of 8 sites, with a standard error of about 0.22. Hops were searched at 8 sites, which lets a form settle lower.", "r²SCAN": 1.44, "HSE06": 1.71, "DD-PBE0": 2.1, "HISS": 2.11, "HSE06, relaxed": 1.75}, {"member": "In:Ga:Zn = 3:2:1, cooled at 10 K/ps", "note": "Over 8 of 8 sites, with a standard error of about 0.19. Hops were searched at 8 sites, which lets a form settle lower.", "r²SCAN": 1.43, "HSE06": 1.65, "DD-PBE0": 1.99, "HISS": 1.99, "HSE06, relaxed": 1.7}], "agreement": {"margin": 0.31, "all methods": {"on_each_member's_sign": {"agree": 4, "disagree": 0}, "on_each_pair's_order": {"agree": 3, "disagree": 0, "too_close_to_tell": 3}}, "HSE06 against r²SCAN": {"on_each_member's_sign": {"agree": 4, "disagree": 0}, "on_each_pair's_order": {"agree": 3, "disagree": 0, "too_close_to_tell": 3}, "mean_difference": 0.3, "mean_absolute_difference_as_percent_of_the_mean_size": 18.8, "mean_absolute_difference_in_changes_between_members_as_percent_of_their_mean_size": 23.7}, "DD-PBE0 against r²SCAN": {"on_each_member's_sign": {"agree": 4, "disagree": 0}, "on_each_pair's_order": {"agree": 3, "disagree": 0, "too_close_to_tell": 3}, "mean_difference": 0.718, "mean_absolute_difference_as_percent_of_the_mean_size": 45.1, "mean_absolute_difference_in_changes_between_members_as_percent_of_their_mean_size": 47.0}, "HISS against r²SCAN": {"on_each_member's_sign": {"agree": 4, "disagree": 0}, "on_each_pair's_order": {"agree": 3, "disagree": 0, "too_close_to_tell": 3}, "mean_difference": 0.693, "mean_absolute_difference_as_percent_of_the_mean_size": 43.5, "mean_absolute_difference_in_changes_between_members_as_percent_of_their_mean_size": 36.8}, "HSE06, relaxed against r²SCAN": {"on_each_member's_sign": {"agree": 4, "disagree": 0}, "on_each_pair's_order": {"agree": 3, "disagree": 0, "too_close_to_tell": 3}, "mean_difference": 0.337, "mean_absolute_difference_as_percent_of_the_mean_size": 21.2, "mean_absolute_difference_in_changes_between_members_as_percent_of_their_mean_size": 20.9}}}, {"quantity": "the mean over sites of the formation energy at charge −1, in eV", "methods_and_checks": ["Plane-wave PAW DFT in our DFT code, in periodic amorphous cells of about 72 metal atoms that a learned potential quenched and r²SCAN relaxed. r²SCAN found the structures, and the hybrids are single points there. DD-PBE0 has 1/ε∞ of exact exchange, and HISS is a double range-separated hybrid. Each site is an O that was chosen at random, apart from its cell's others. \"HSE06, relaxed\" is no single point, but has each structure converged again in HSE06. At each charge DFT relaxed starting structures about the site. Where a first round of those gave a form of the wanted sort, with an even number of electrons, a learned potential proposed more. The lowest form of that sort was taken, which needn't be the lowest in the cell. Where hops were searched, it then settled, step by step, into any lower minimum that it reaches with its charge kept, either over less than 0.2 eV or, if that minimum is no hop away, by a way no higher than its lowest hop. The film wasn't annealed about it. At +1 it's the ion Cl⁻ at the chosen O's site, or within 2.5 Å of it. At −1, r²SCAN searched for a form that traps two further electrons on metals, of which one lies within 4.2 Å of that site or of the ion. Where there is none, or the level (+1/−1) lies over the conduction edge, it's a shallow donor as far as this search shows, and any such trap is at most metastable. Its starts had the ion at or beside its site, so that form and level are for an ion that has had no time to diffuse away. Parting into a neutral vacancy and a distant ion is often lower, and is estimated apart, where both were calculated. That adds the vacancy's formation energy to that of the added ion that is its cell's lowest in r²SCAN, with no interaction or barrier. Charge 0 wasn't searched, since all three traps of one electron that we tested gave it to the band in a larger cell. A formation energy has the Fermi level at the same method's conduction edge, counts Cl from ½Cl₂ and O from ½O₂ at rest, and has Kumagai and Oba's correction for a charge's images. A level (q/q′) is the Fermi level at which those charges' lowest forms tie. Unless they say otherwise, levels are counted from the same method's conduction edge in the perfect cell, with its atoms at rest, so a positive one is in the band. The valence edge is that cell's highest filled level, and a level under it means that the holes would rather be in the band. Two charges' forms may lie at different places, and what is calculated from both then includes the energy of that move. A site that has no such form, as one that traps nothing, has no value. Two sites that lead to one form count once. The methods share their sites, so they can agree on a difference that is only the sites' scatter. At 30 sites of ten such defects in three compositions, r²SCAN's search was repeated with up to twice the starts and other random shakes. Of their 55 forms, 51 kept their energy within 0.05 eV. The other four differed by 0.3 to 0.5 eV (20 to 35% of r²SCAN's mean gap), two each way, so a search can miss a lower form. The two that fell were among the five traps beside F or Cl, so the level (+1/−1) may well be too high, there by 0.15 eV. In cells four times as large, relaxed again in r²SCAN at the lower cutoff and with no new search, 55 formation energies moved by 0.13 eV, and 39 levels by 0.12 (root mean squares; both about 9% of that gap). Those of charged added O, of two holes and of two trapped electrons moved by up to 0.5. At the same structures, 16 r²SCAN levels differed in VASP by 0.04 eV, and 47 formation energies by 0.08 (root mean squares; 3 and 6% of that gap). At 15 sites this defect's formation energy at +1 was higher there, by 0.13 eV (9%) on average, for a reason that we haven't traced. From each method's conduction edge, 27 two-electron levels of added O, and of N, F or Cl in an O's place, lay on average 0.60 eV higher in r²SCAN than in the RPA with G₀W₀'s edge, and 0.42 higher in HSE06 (20 and 14% of G₀W₀'s gap). DD-PBE0's and HISS's differed from the RPA's by 2 and 4% of it (root mean squares). No energy or level of this defect in an amorphous film was compared with a measurement, so those and their trends with composition are unchecked. In crystals, the enthalpies of making ZnCl₂, GaCl₃ and InCl₃ from their metals' oxides and Cl₂, with O₂ given off, were compared with measured ones, at 298 K and with r²SCAN's harmonic modes. HSE06's were 0.06 eV off for each Cl (a root mean square; 25% of these small enthalpies), within our bar of 0.2 eV, r²SCAN's 28%, DD-PBE0's 24% and HISS's 9%. HSE06's changes between metals were off by 12% of the measured changes, within our bar of 50%. None has dispersion, which would lower these open crystals, so errors may cancel there. HSE06's gap of amorphous InGaZnO₄ is 21% under measured ones, and DD-PBE0's and HISS's are 8 to 9% over."], "members": [{"member": "In:Ga:Zn = 0:2:1, cooled at 10 K/ps", "note": "Over 7 of 8 sites, with a standard error of about 0.19. At 1 of the 7 the trap is shallow in r²SCAN, and a larger cell may not hold it. Hops were searched at 8 sites, which lets a form settle lower.", "r²SCAN": 2.98, "HSE06": 2.9, "DD-PBE0": 2.39, "HISS": 2.81, "HSE06, relaxed": 2.88}, {"member": "In:Ga:Zn = 1:2:1, cooled at 10 K/ps", "note": "Over 7 of 8 sites, with a standard error of about 0.15. At 5 of the 7 the trap is shallow in r²SCAN, and a larger cell may not hold it. Hops were searched at 6 sites, which lets a form settle lower.", "r²SCAN": 2.91, "HSE06": 2.83, "DD-PBE0": 2.41, "HISS": 2.74, "HSE06, relaxed": 2.79}, {"member": "In:Ga:Zn = 2:2:1, cooled at 10 K/ps", "note": "Over 8 of 8 sites, with a standard error of about 0.23. At 5 of the 8 the trap is shallow in r²SCAN, and a larger cell may not hold it. Hops were searched at 8 sites, which lets a form settle lower.", "r²SCAN": 3.26, "HSE06": 3.12, "DD-PBE0": 2.71, "HISS": 2.91, "HSE06, relaxed": 3.07}, {"member": "In:Ga:Zn = 3:2:1, cooled at 10 K/ps", "note": "Over 8 of 8 sites, with a standard error of about 0.27. At 5 of the 8 the trap is shallow in r²SCAN, and a larger cell may not hold it. Hops were searched at 8 sites, which lets a form settle lower.", "r²SCAN": 3.74, "HSE06": 3.65, "DD-PBE0": 3.28, "HISS": 3.49, "HSE06, relaxed": 3.6}], "agreement": {"margin": 0.39, "all methods": {"on_each_member's_sign": {"agree": 4, "disagree": 0}, "on_each_pair's_order": {"agree": 3, "disagree": 0, "too_close_to_tell": 3}}, "HSE06 against r²SCAN": {"on_each_member's_sign": {"agree": 4, "disagree": 0}, "on_each_pair's_order": {"agree": 3, "disagree": 0, "too_close_to_tell": 3}, "mean_difference": -0.0975, "mean_absolute_difference_as_percent_of_the_mean_size": 3.0, "mean_absolute_difference_in_changes_between_members_as_percent_of_their_mean_size": 6.9}, "DD-PBE0 against r²SCAN": {"on_each_member's_sign": {"agree": 4, "disagree": 0}, "on_each_pair's_order": {"agree": 3, "disagree": 0, "too_close_to_tell": 3}, "mean_difference": -0.525, "mean_absolute_difference_as_percent_of_the_mean_size": 16.3, "mean_absolute_difference_in_changes_between_members_as_percent_of_their_mean_size": 15.9}, "HISS against r²SCAN": {"on_each_member's_sign": {"agree": 4, "disagree": 0}, "on_each_pair's_order": {"agree": 3, "disagree": 0, "too_close_to_tell": 3}, "mean_difference": -0.235, "mean_absolute_difference_as_percent_of_the_mean_size": 7.3, "mean_absolute_difference_in_changes_between_members_as_percent_of_their_mean_size": 22.4}, "HSE06, relaxed against r²SCAN": {"on_each_member's_sign": {"agree": 4, "disagree": 0}, "on_each_pair's_order": {"agree": 3, "disagree": 0, "too_close_to_tell": 3}, "mean_difference": -0.138, "mean_absolute_difference_as_percent_of_the_mean_size": 4.3, "mean_absolute_difference_in_changes_between_members_as_percent_of_their_mean_size": 10.5}}}, {"quantity": "the mean over sites of the Fermi level at which the ion at charge +1 would take two electrons and part into a neutral vacancy and a distant ion, from the conduction edge, in eV", "methods_and_checks": ["Plane-wave PAW DFT in our DFT code, in periodic amorphous cells of about 72 metal atoms that a learned potential quenched and r²SCAN relaxed. r²SCAN found the structures, and the hybrids are single points there. DD-PBE0 has 1/ε∞ of exact exchange, and HISS is a double range-separated hybrid. Each site is an O that was chosen at random, apart from its cell's others. \"HSE06, relaxed\" is no single point, but has each structure converged again in HSE06. At each charge DFT relaxed starting structures about the site. Where a first round of those gave a form of the wanted sort, with an even number of electrons, a learned potential proposed more. The lowest form of that sort was taken, which needn't be the lowest in the cell. Where hops were searched, it then settled, step by step, into any lower minimum that it reaches with its charge kept, either over less than 0.2 eV or, if that minimum is no hop away, by a way no higher than its lowest hop. The film wasn't annealed about it. At +1 it's the ion Cl⁻ at the chosen O's site, or within 2.5 Å of it. At −1, r²SCAN searched for a form that traps two further electrons on metals, of which one lies within 4.2 Å of that site or of the ion. Where there is none, or the level (+1/−1) lies over the conduction edge, it's a shallow donor as far as this search shows, and any such trap is at most metastable. Its starts had the ion at or beside its site, so that form and level are for an ion that has had no time to diffuse away. Parting into a neutral vacancy and a distant ion is often lower, and is estimated apart, where both were calculated. That adds the vacancy's formation energy to that of the added ion that is its cell's lowest in r²SCAN, with no interaction or barrier. Charge 0 wasn't searched, since all three traps of one electron that we tested gave it to the band in a larger cell. A formation energy has the Fermi level at the same method's conduction edge, counts Cl from ½Cl₂ and O from ½O₂ at rest, and has Kumagai and Oba's correction for a charge's images. A level (q/q′) is the Fermi level at which those charges' lowest forms tie. Unless they say otherwise, levels are counted from the same method's conduction edge in the perfect cell, with its atoms at rest, so a positive one is in the band. The valence edge is that cell's highest filled level, and a level under it means that the holes would rather be in the band. Two charges' forms may lie at different places, and what is calculated from both then includes the energy of that move. A site that has no such form, as one that traps nothing, has no value. Two sites that lead to one form count once. The methods share their sites, so they can agree on a difference that is only the sites' scatter. At 30 sites of ten such defects in three compositions, r²SCAN's search was repeated with up to twice the starts and other random shakes. Of their 55 forms, 51 kept their energy within 0.05 eV. The other four differed by 0.3 to 0.5 eV (20 to 35% of r²SCAN's mean gap), two each way, so a search can miss a lower form. The two that fell were among the five traps beside F or Cl, so the level (+1/−1) may well be too high, there by 0.15 eV. In cells four times as large, relaxed again in r²SCAN at the lower cutoff and with no new search, 55 formation energies moved by 0.13 eV, and 39 levels by 0.12 (root mean squares; both about 9% of that gap). Those of charged added O, of two holes and of two trapped electrons moved by up to 0.5. At the same structures, 16 r²SCAN levels differed in VASP by 0.04 eV, and 47 formation energies by 0.08 (root mean squares; 3 and 6% of that gap). At 15 sites this defect's formation energy at +1 was higher there, by 0.13 eV (9%) on average, for a reason that we haven't traced. From each method's conduction edge, 27 two-electron levels of added O, and of N, F or Cl in an O's place, lay on average 0.60 eV higher in r²SCAN than in the RPA with G₀W₀'s edge, and 0.42 higher in HSE06 (20 and 14% of G₀W₀'s gap). DD-PBE0's and HISS's differed from the RPA's by 2 and 4% of it (root mean squares). No energy or level of this defect in an amorphous film was compared with a measurement, so those and their trends with composition are unchecked. In crystals, the enthalpies of making ZnCl₂, GaCl₃ and InCl₃ from their metals' oxides and Cl₂, with O₂ given off, were compared with measured ones, at 298 K and with r²SCAN's harmonic modes. HSE06's were 0.06 eV off for each Cl (a root mean square; 25% of these small enthalpies), within our bar of 0.2 eV, r²SCAN's 28%, DD-PBE0's 24% and HISS's 9%. HSE06's changes between metals were off by 12% of the measured changes, within our bar of 50%. None has dispersion, which would lower these open crystals, so errors may cancel there. HSE06's gap of amorphous InGaZnO₄ is 21% under measured ones, and DD-PBE0's and HISS's are 8 to 9% over."], "members": [{"member": "In:Ga:Zn = 0:2:1, cooled at 10 K/ps", "note": "Over 8 of 8 sites, with a standard error of about 0.13. Hops were searched at 8 sites, which lets a form settle lower.", "r²SCAN": 0.28, "HSE06": 0.04, "DD-PBE0": -0.48, "HISS": -0.24, "HSE06, relaxed": 0.02}, {"member": "In:Ga:Zn = 1:2:1, cooled at 10 K/ps", "note": "Over 6 of 8 sites, with a standard error of about 0.16. Those that have it needn't be typical. Hops were searched at 6 sites, which lets a form settle lower.", "r²SCAN": 0.64, "HSE06": 0.46, "DD-PBE0": 0.04, "HISS": 0.24, "HSE06, relaxed": 0.42}, {"member": "In:Ga:Zn = 3:2:1, cooled at 10 K/ps", "note": "Over 8 of 8 sites, with a standard error of about 0.11. At 1 of the 8 the vacancy is shallow in r²SCAN. Hops were searched at 8 sites, which lets a form settle lower.", "r²SCAN": 0.87, "HSE06": 0.73, "DD-PBE0": 0.38, "HISS": 0.5, "HSE06, relaxed": 0.67}], "agreement": {"margin": 0.23, "all methods": {"on_each_member's_sign": {"agree": 1, "disagree": 1, "too_close_to_tell": 1}, "on_each_pair's_order": {"agree": 2, "disagree": 0, "too_close_to_tell": 1}}, "HSE06 against r²SCAN": {"on_each_member's_sign": {"agree": 2, "disagree": 0, "too_close_to_tell": 1}, "on_each_pair's_order": {"agree": 2, "disagree": 0, "too_close_to_tell": 1}, "mean_difference": -0.187, "mean_absolute_difference_as_percent_of_the_mean_size": 31.3, "mean_absolute_difference_in_changes_between_members_as_percent_of_their_mean_size": 16.9}, "DD-PBE0 against r²SCAN": {"on_each_member's_sign": {"agree": 1, "disagree": 1, "too_close_to_tell": 1}, "on_each_pair's_order": {"agree": 2, "disagree": 0, "too_close_to_tell": 1}, "mean_difference": -0.617, "mean_absolute_difference_as_percent_of_the_mean_size": 103.4, "mean_absolute_difference_in_changes_between_members_as_percent_of_their_mean_size": 45.8}, "HISS against r²SCAN": {"on_each_member's_sign": {"agree": 2, "disagree": 1}, "on_each_pair's_order": {"agree": 2, "disagree": 0, "too_close_to_tell": 1}, "mean_difference": -0.43, "mean_absolute_difference_as_percent_of_the_mean_size": 72.1, "mean_absolute_difference_in_changes_between_members_as_percent_of_their_mean_size": 25.4}, "HSE06, relaxed against r²SCAN": {"on_each_member's_sign": {"agree": 2, "disagree": 0, "too_close_to_tell": 1}, "on_each_pair's_order": {"agree": 2, "disagree": 0, "too_close_to_tell": 1}, "mean_difference": -0.227, "mean_absolute_difference_as_percent_of_the_mean_size": 38.0, "mean_absolute_difference_in_changes_between_members_as_percent_of_their_mean_size": 10.2}}}, {"quantity": "the mean over sites of the energy of filling the same site's vacancy from ½Cl₂, from charge 0 to +1, with electrons at the conduction edge, in eV", "methods_and_checks": ["Plane-wave PAW DFT in our DFT code, in periodic amorphous cells of about 72 metal atoms that a learned potential quenched and r²SCAN relaxed. r²SCAN found the structures, and the hybrids are single points there. DD-PBE0 has 1/ε∞ of exact exchange, and HISS is a double range-separated hybrid. Each site is an O that was chosen at random, apart from its cell's others. \"HSE06, relaxed\" is no single point, but has each structure converged again in HSE06. At each charge DFT relaxed starting structures about the site. Where a first round of those gave a form of the wanted sort, with an even number of electrons, a learned potential proposed more. The lowest form of that sort was taken, which needn't be the lowest in the cell. Where hops were searched, it then settled, step by step, into any lower minimum that it reaches with its charge kept, either over less than 0.2 eV or, if that minimum is no hop away, by a way no higher than its lowest hop. The film wasn't annealed about it. At +1 it's the ion Cl⁻ at the chosen O's site, or within 2.5 Å of it. At −1, r²SCAN searched for a form that traps two further electrons on metals, of which one lies within 4.2 Å of that site or of the ion. Where there is none, or the level (+1/−1) lies over the conduction edge, it's a shallow donor as far as this search shows, and any such trap is at most metastable. Its starts had the ion at or beside its site, so that form and level are for an ion that has had no time to diffuse away. Parting into a neutral vacancy and a distant ion is often lower, and is estimated apart, where both were calculated. That adds the vacancy's formation energy to that of the added ion that is its cell's lowest in r²SCAN, with no interaction or barrier. Charge 0 wasn't searched, since all three traps of one electron that we tested gave it to the band in a larger cell. A formation energy has the Fermi level at the same method's conduction edge, counts Cl from ½Cl₂ and O from ½O₂ at rest, and has Kumagai and Oba's correction for a charge's images. A level (q/q′) is the Fermi level at which those charges' lowest forms tie. Unless they say otherwise, levels are counted from the same method's conduction edge in the perfect cell, with its atoms at rest, so a positive one is in the band. The valence edge is that cell's highest filled level, and a level under it means that the holes would rather be in the band. Two charges' forms may lie at different places, and what is calculated from both then includes the energy of that move. A site that has no such form, as one that traps nothing, has no value. Two sites that lead to one form count once. The methods share their sites, so they can agree on a difference that is only the sites' scatter. At 30 sites of ten such defects in three compositions, r²SCAN's search was repeated with up to twice the starts and other random shakes. Of their 55 forms, 51 kept their energy within 0.05 eV. The other four differed by 0.3 to 0.5 eV (20 to 35% of r²SCAN's mean gap), two each way, so a search can miss a lower form. The two that fell were among the five traps beside F or Cl, so the level (+1/−1) may well be too high, there by 0.15 eV. In cells four times as large, relaxed again in r²SCAN at the lower cutoff and with no new search, 55 formation energies moved by 0.13 eV, and 39 levels by 0.12 (root mean squares; both about 9% of that gap). Those of charged added O, of two holes and of two trapped electrons moved by up to 0.5. At the same structures, 16 r²SCAN levels differed in VASP by 0.04 eV, and 47 formation energies by 0.08 (root mean squares; 3 and 6% of that gap). At 15 sites this defect's formation energy at +1 was higher there, by 0.13 eV (9%) on average, for a reason that we haven't traced. From each method's conduction edge, 27 two-electron levels of added O, and of N, F or Cl in an O's place, lay on average 0.60 eV higher in r²SCAN than in the RPA with G₀W₀'s edge, and 0.42 higher in HSE06 (20 and 14% of G₀W₀'s gap). DD-PBE0's and HISS's differed from the RPA's by 2 and 4% of it (root mean squares). No energy or level of this defect in an amorphous film was compared with a measurement, so those and their trends with composition are unchecked. In crystals, the enthalpies of making ZnCl₂, GaCl₃ and InCl₃ from their metals' oxides and Cl₂, with O₂ given off, were compared with measured ones, at 298 K and with r²SCAN's harmonic modes. HSE06's were 0.06 eV off for each Cl (a root mean square; 25% of these small enthalpies), within our bar of 0.2 eV, r²SCAN's 28%, DD-PBE0's 24% and HISS's 9%. HSE06's changes between metals were off by 12% of the measured changes, within our bar of 50%. None has dispersion, which would lower these open crystals, so errors may cancel there. HSE06's gap of amorphous InGaZnO₄ is 21% under measured ones, and DD-PBE0's and HISS's are 8 to 9% over."], "members": [{"member": "In:Ga:Zn = 0:2:1, cooled at 10 K/ps", "note": "Over 8 of 8 sites, with a standard error of about 0.14. Hops were searched at 8 sites, which lets a form settle lower.", "r²SCAN": -1.95, "HSE06": -1.38, "DD-PBE0": -0.99, "HISS": -1.36, "HSE06, relaxed": -1.36}, {"member": "In:Ga:Zn = 1:2:1, cooled at 10 K/ps", "note": "Over 6 of 8 sites, with a standard error of about 0.25. Those that have it needn't be typical. Hops were searched at 6 sites, which lets a form settle lower.", "r²SCAN": -2.37, "HSE06": -1.88, "DD-PBE0": -1.55, "HISS": -1.91, "HSE06, relaxed": -1.85}, {"member": "In:Ga:Zn = 3:2:1, cooled at 10 K/ps", "note": "Over 7 of 8 sites, with a standard error of about 0.25. Hops were searched at 8 sites, which lets a form settle lower.", "r²SCAN": -2.42, "HSE06": -2.02, "DD-PBE0": -1.73, "HISS": -2.14, "HSE06, relaxed": -1.96}], "agreement": {"margin": 0.35, "all methods": {"on_each_member's_sign": {"agree": 3, "disagree": 0}, "on_each_pair's_order": {"agree": 2, "disagree": 0, "too_close_to_tell": 1}}, "HSE06 against r²SCAN": {"on_each_member's_sign": {"agree": 3, "disagree": 0}, "on_each_pair's_order": {"agree": 2, "disagree": 0, "too_close_to_tell": 1}, "mean_difference": 0.487, "mean_absolute_difference_as_percent_of_the_mean_size": 21.7, "mean_absolute_difference_in_changes_between_members_as_percent_of_their_mean_size": null}, "DD-PBE0 against r²SCAN": {"on_each_member's_sign": {"agree": 3, "disagree": 0}, "on_each_pair's_order": {"agree": 2, "disagree": 0, "too_close_to_tell": 1}, "mean_difference": 0.823, "mean_absolute_difference_as_percent_of_the_mean_size": 36.6, "mean_absolute_difference_in_changes_between_members_as_percent_of_their_mean_size": null}, "HISS against r²SCAN": {"on_each_member's_sign": {"agree": 3, "disagree": 0}, "on_each_pair's_order": {"agree": 2, "disagree": 0, "too_close_to_tell": 1}, "mean_difference": 0.443, "mean_absolute_difference_as_percent_of_the_mean_size": 19.7, "mean_absolute_difference_in_changes_between_members_as_percent_of_their_mean_size": null}, "HSE06, relaxed against r²SCAN": {"on_each_member's_sign": {"agree": 3, "disagree": 0}, "on_each_pair's_order": {"agree": 2, "disagree": 0, "too_close_to_tell": 1}, "mean_difference": 0.523, "mean_absolute_difference_as_percent_of_the_mean_size": 23.3, "mean_absolute_difference_in_changes_between_members_as_percent_of_their_mean_size": null}}}, {"quantity": "the mean over sites of the energy of filling the same site's vacancy from ½Cl₂, from charge +2 to +1, with electrons at the conduction edge, in eV", "methods_and_checks": ["Plane-wave PAW DFT in our DFT code, in periodic amorphous cells of about 72 metal atoms that a learned potential quenched and r²SCAN relaxed. r²SCAN found the structures, and the hybrids are single points there. DD-PBE0 has 1/ε∞ of exact exchange, and HISS is a double range-separated hybrid. Each site is an O that was chosen at random, apart from its cell's others. \"HSE06, relaxed\" is no single point, but has each structure converged again in HSE06. At each charge DFT relaxed starting structures about the site. Where a first round of those gave a form of the wanted sort, with an even number of electrons, a learned potential proposed more. The lowest form of that sort was taken, which needn't be the lowest in the cell. Where hops were searched, it then settled, step by step, into any lower minimum that it reaches with its charge kept, either over less than 0.2 eV or, if that minimum is no hop away, by a way no higher than its lowest hop. The film wasn't annealed about it. At +1 it's the ion Cl⁻ at the chosen O's site, or within 2.5 Å of it. At −1, r²SCAN searched for a form that traps two further electrons on metals, of which one lies within 4.2 Å of that site or of the ion. Where there is none, or the level (+1/−1) lies over the conduction edge, it's a shallow donor as far as this search shows, and any such trap is at most metastable. Its starts had the ion at or beside its site, so that form and level are for an ion that has had no time to diffuse away. Parting into a neutral vacancy and a distant ion is often lower, and is estimated apart, where both were calculated. That adds the vacancy's formation energy to that of the added ion that is its cell's lowest in r²SCAN, with no interaction or barrier. Charge 0 wasn't searched, since all three traps of one electron that we tested gave it to the band in a larger cell. A formation energy has the Fermi level at the same method's conduction edge, counts Cl from ½Cl₂ and O from ½O₂ at rest, and has Kumagai and Oba's correction for a charge's images. A level (q/q′) is the Fermi level at which those charges' lowest forms tie. Unless they say otherwise, levels are counted from the same method's conduction edge in the perfect cell, with its atoms at rest, so a positive one is in the band. The valence edge is that cell's highest filled level, and a level under it means that the holes would rather be in the band. Two charges' forms may lie at different places, and what is calculated from both then includes the energy of that move. A site that has no such form, as one that traps nothing, has no value. Two sites that lead to one form count once. The methods share their sites, so they can agree on a difference that is only the sites' scatter. At 30 sites of ten such defects in three compositions, r²SCAN's search was repeated with up to twice the starts and other random shakes. Of their 55 forms, 51 kept their energy within 0.05 eV. The other four differed by 0.3 to 0.5 eV (20 to 35% of r²SCAN's mean gap), two each way, so a search can miss a lower form. The two that fell were among the five traps beside F or Cl, so the level (+1/−1) may well be too high, there by 0.15 eV. In cells four times as large, relaxed again in r²SCAN at the lower cutoff and with no new search, 55 formation energies moved by 0.13 eV, and 39 levels by 0.12 (root mean squares; both about 9% of that gap). Those of charged added O, of two holes and of two trapped electrons moved by up to 0.5. At the same structures, 16 r²SCAN levels differed in VASP by 0.04 eV, and 47 formation energies by 0.08 (root mean squares; 3 and 6% of that gap). At 15 sites this defect's formation energy at +1 was higher there, by 0.13 eV (9%) on average, for a reason that we haven't traced. From each method's conduction edge, 27 two-electron levels of added O, and of N, F or Cl in an O's place, lay on average 0.60 eV higher in r²SCAN than in the RPA with G₀W₀'s edge, and 0.42 higher in HSE06 (20 and 14% of G₀W₀'s gap). DD-PBE0's and HISS's differed from the RPA's by 2 and 4% of it (root mean squares). No energy or level of this defect in an amorphous film was compared with a measurement, so those and their trends with composition are unchecked. In crystals, the enthalpies of making ZnCl₂, GaCl₃ and InCl₃ from their metals' oxides and Cl₂, with O₂ given off, were compared with measured ones, at 298 K and with r²SCAN's harmonic modes. HSE06's were 0.06 eV off for each Cl (a root mean square; 25% of these small enthalpies), within our bar of 0.2 eV, r²SCAN's 28%, DD-PBE0's 24% and HISS's 9%. HSE06's changes between metals were off by 12% of the measured changes, within our bar of 50%. None has dispersion, which would lower these open crystals, so errors may cancel there. HSE06's gap of amorphous InGaZnO₄ is 21% under measured ones, and DD-PBE0's and HISS's are 8 to 9% over."], "members": [{"member": "In:Ga:Zn = 0:2:1, cooled at 10 K/ps", "note": "Over 7 of 8 sites, with a standard error of about 0.08. Hops were searched at 8 sites, which lets a form settle lower.", "r²SCAN": -2.44, "HSE06": -2.4, "DD-PBE0": -3.07, "HISS": -3.01, "HSE06, relaxed": -2.42}, {"member": "In:Ga:Zn = 1:2:1, cooled at 10 K/ps", "note": "Over 6 of 8 sites, with a standard error of about 0.22. Those that have it needn't be typical. Hops were searched at 6 sites, which lets a form settle lower.", "r²SCAN": -2.43, "HSE06": -2.38, "DD-PBE0": -2.92, "HISS": -3.05, "HSE06, relaxed": -2.42}, {"member": "In:Ga:Zn = 3:2:1, cooled at 10 K/ps", "note": "Over 7 of 8 sites, with a standard error of about 0.20. Hops were searched at 8 sites, which lets a form settle lower.", "r²SCAN": -2.03, "HSE06": -1.95, "DD-PBE0": -2.38, "HISS": -2.67, "HSE06, relaxed": -1.98}], "agreement": {"margin": 0.31, "all methods": {"on_each_member's_sign": {"agree": 3, "disagree": 0}, "on_each_pair's_order": {"agree": 2, "disagree": 0, "too_close_to_tell": 1}}, "HSE06 against r²SCAN": {"on_each_member's_sign": {"agree": 3, "disagree": 0}, "on_each_pair's_order": {"agree": 2, "disagree": 0, "too_close_to_tell": 1}, "mean_difference": 0.0567, "mean_absolute_difference_as_percent_of_the_mean_size": 2.5, "mean_absolute_difference_in_changes_between_members_as_percent_of_their_mean_size": null}, "DD-PBE0 against r²SCAN": {"on_each_member's_sign": {"agree": 3, "disagree": 0}, "on_each_pair's_order": {"agree": 2, "disagree": 0, "too_close_to_tell": 1}, "mean_difference": -0.49, "mean_absolute_difference_as_percent_of_the_mean_size": 21.3, "mean_absolute_difference_in_changes_between_members_as_percent_of_their_mean_size": null}, "HISS against r²SCAN": {"on_each_member's_sign": {"agree": 3, "disagree": 0}, "on_each_pair's_order": {"agree": 2, "disagree": 0, "too_close_to_tell": 1}, "mean_difference": -0.61, "mean_absolute_difference_as_percent_of_the_mean_size": 26.5, "mean_absolute_difference_in_changes_between_members_as_percent_of_their_mean_size": null}, "HSE06, relaxed against r²SCAN": {"on_each_member's_sign": {"agree": 3, "disagree": 0}, "on_each_pair's_order": {"agree": 2, "disagree": 0, "too_close_to_tell": 1}, "mean_difference": 0.0267, "mean_absolute_difference_as_percent_of_the_mean_size": 1.2, "mean_absolute_difference_in_changes_between_members_as_percent_of_their_mean_size": null}}}]}